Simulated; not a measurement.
{"formula": "Mg2MnIrO6", "space_group": "R3", "property": "magnetocrystalline anisotropy and orbital moments", "method": {"name": "r²SCAN with spin–orbit coupling, by second variation with a local stand-in for r²SCAN's exchange–correlation kernel in the spins' response", "program": "dft", "known_error": "On 20 ferromagnetic metals in our tests, given their measured structures and orders, it had the measured easy direction for 15 and the anisotropy constant within a factor of two for 10, but another order can reverse its sign."}, "notes": ["The finest k-mesh has 3,456 points, with 66 empty bands and a smearing of 0.1 eV.", "An element's sites are numbered as they come in the structure.", "The remaining notes are on the crystal's structure and ground state.", "The magnetic orders were compared without spin–orbit coupling, which is strong on Ir, and can change which is lowest.", "r²SCAN+U can choose the wrong magnetic order, or give one to a crystal that really has none."], "caution": "The crystal's structure or ground state is in some doubt; see the notes after the results.", "structure": {"cell": {"a": 5.074, "c": 13.585}, "sites": [["Mg", "3a", 0, 0, 0], ["Mg", "3a", 0, 0, 0.4983], ["Mn", "3a", 0, 0, 0.206], ["Ir", "3a", 0, 0, 0.7029], ["O", "9b", 0.0422, 0.3539, 0.7757], ["O", "9b", 0.0403, 0.6878, 0.2749]], "relaxed_in": "r²SCAN+U (U = 1.7 eV on Mn)", "starting_structure": "a calculated one from the Alexandria database"}, "values": {"anisotropy_constant_MJ_per_m3": null}, "ground_state": {"method": "r²SCAN+U", "program": "dft", "energy_above_hull_meV_per_atom": 96, "magnetic_order": "ferrimagnetic"}, "notes_on_the_results": {"notes": ["None of the figures below is given as a value, since it is an oxide or a halide that comes out as a metal, which is often false and then spoils the anisotropy.", "Spin–orbit coupling is added to the collinear state by second variation. In r²SCAN the spin moments within atomic spheres are Mn 2.91, Ir −0.57, O1 −0.11, O2 −0.05 μB. This calculation leaves out the U, so its moments and gap differ from the ground state's. The net spin moment gives μ₀M = 0.23 T. The magnetic atoms are taken to be those of Mn and Ir.", "The spins come out lying in the plane at right angles to c. Along c they cost 3.44 meV per magnetic atom more, so K = −10.91 MJ/m³, to within about 1.09 from the k-points and their smearing.", "Orbital moments within atomic spheres, in second variation, with the spins along c and then along a, and positive where parallel to the atom's spin: Mn 0.009 and 0.003; Ir 0.066 and 0.229; O1 0.010 and 0.015; O2 0.007 and 0.008 μB.", "In the calculated order, spins are opposed in all of the Ir–Mn pairs at 3.68 Å and in all at 3.73 Å. The real crystal's pattern can be another.", "The remaining notes are on the crystal's structure and ground state.", "The crystal comes out as a metal with its U, which suits insulators: a U favours moments, and an order of charges or orbitals that would open a gap can be missed."]}, "run_times": {"this_property": ["r²SCAN single point with force-theorem magnetic anisotropy, 2 runs (10 atoms, 432 k-points, spin-polarised): 29 s and 1.9 min (3,456-point k-mesh for the non-self-consistent bands) on 16 vCPUs (AMD EPYC).", "pymatgen, Ewald sums of magnetic dipoles: 1 s on 4 vCPUs (Intel Xeon).", "Together these used 38 vCPU-minutes."]}}